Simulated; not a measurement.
{"formula": "NaZr2(PO4)3", "space_group": "R-3c", "property": "Seebeck coefficient against doping and temperature", "of": {"carriers": "holes"}, "method": {"name": "Boltzmann equation at a constant relaxation time, on r²SCAN's bands with spin–orbit coupling", "program": "The DFT code and BoltzTraP2 26.3.1", "known_error": "In our only tests with gaps over 1 eV in r²SCAN, on three oxides and TiCoSb, whose gaps reach 2.2 eV, it fell short of all 14 measured coefficients, typically by a third."}, "notes": ["BoltzTraP2 interpolated the bands from 19 k-points that symmetry leaves distinct, and misses further points near the edges by about 3 meV.", "Each mass is that of one parabolic band with as many holes and the same conductivity or Seebeck coefficient.", "The values without an axis are for grains of all orientations side by side.", "While one sign of carrier conducts, the coefficient depends on how the relaxation time changes with energy, and not on its length. The second set of values has scattering in proportion to the density of states, which in doped crystals missed measurements by more, nearly always falling short, and sometimes had the wrong sign.", "The highest power factor is sought among the dopings of 10¹⁷ to 10²¹ per cm³ that give the coefficient the carriers' own sign, and leave the Fermi level within 0.5 eV of the gap.", "Doping only moves the Fermi level in the static crystal's bands, which is crude at 10²¹ per cm³. Phonon drag and polarons are left out, and whether the crystal can be so doped or so heated isn't calculated.", "The remaining notes are on the crystal's structure and ground state.", "The gap in r²SCAN is typically 20 to 30% too narrow, by our tests."], "values": {"net_doping_per_cm3": [1e+18, 1e+19, 1e+20, 1e+21], "seebeck_coefficient_microvolt_per_K": {"300 K": [612, 414, 222, 66], "600 K": [690, 492, 295, 107], "900 K": [732, 534, 336, 143]}, "seebeck_coefficient_with_scattering_by_density_of_states_microvolt_per_K": {"300 K": [561, 364, 176, 33], "600 K": [642, 444, 248, 62], "900 K": [688, 490, 292, 98]}, "seebeck_coefficient_by_axis_microvolt_per_K": {"a": {"300 K": [614, 416, 224, 67], "600 K": [690, 492, 295, 105], "900 K": [730, 532, 334, 138]}, "c": {"300 K": [597, 399, 203, 61], "600 K": [683, 485, 289, 125], "900 K": [754, 555, 359, 182]}}, "conductivity_over_relaxation_time_1e18_per_ohm_m_s": {"300 K": [0.013, 0.13, 1.3, 11], "600 K": [0.011, 0.11, 1.1, 8.5], "900 K": [0.0076, 0.075, 0.74, 6.0]}, "conductivity_over_relaxation_time_by_axis_1e18_per_ohm_m_s": {"a": {"300 K": [0.017, 0.17, 1.7, 15], "600 K": [0.015, 0.15, 1.4, 12], "900 K": [0.01, 0.1, 1.0, 8.1]}, "c": {"300 K": [0.0041, 0.041, 0.4, 2.5], "600 K": [0.003, 0.03, 0.29, 2.2], "900 K": [0.0022, 0.022, 0.21, 1.8]}}, "fermi_level_below_the_valence_band_top_eV": {"300 K": [-0.12, -0.06, 0.01, 0.13], "600 K": [-0.3, -0.18, -0.05, 0.1], "900 K": [-0.51, -0.33, -0.15, 0.05]}, "conductivity_mass_in_electron_masses": {"300 K": [2.2, 2.2, 2.2, 2.5], "600 K": [2.6, 2.6, 2.7, 3.3], "900 K": [3.7, 3.7, 3.8, 4.7]}, "seebeck_mass_in_electron_masses": {"300 K": [2.5, 2.5, 2.5, 2.3], "600 K": [2.3, 2.3, 2.3, 1.9], "900 K": [2.1, 2.1, 2.1, 1.9]}, "highest_power_factor_over_relaxation_time_1e10_W_per_m_K2_s": {"300 K": 7.2, "600 K": 13, "900 K": 13}, "doping_at_that_power_factor_per_cm3": {"300 K": 3e+20, "600 K": 4e+20, "900 K": 6e+20}, "seebeck_coefficient_at_that_power_factor_microvolt_per_K": {"300 K": 146, "600 K": 180, "900 K": 190}, "gap_of_these_bands_eV": 4.98}, "structure": {"cell": {"a": 8.857, "c": 22.667}, "sites": [["Na", "6b", 0, 0, 0], ["Zr", "12c", 0, 0, 0.1447], ["P", "18e", 0.2917, 0, 0.25], ["O", "36f", 0.0117, 0.1985, 0.1947], ["O", "36f", 0.0231, 0.1934, 0.9145]], "relaxed_in": "r²SCAN", "starting_structure": "a measured one from the Crystallography Open Database"}, "ground_state": {"method": "r²SCAN", "program": "dft", "energy_above_hull_meV_per_atom": 0, "magnetic_order": "none"}, "notes_on_the_results": {"notes": ["The bands have a gap of 4.98 eV, against a gap of 4.98 eV without spin–orbit coupling.", "Within 0.3 eV of their top, the valence bands have maxima at Γ (one valley) and at the zone-boundary point k = (0, 0, 1.5) (one valley, 0.10 eV lower). Here k is in the reciprocal axes of the conventional cell. Valleys with a barrier of under 15 meV between them count as one."]}, "run_times": {"this_property": ["r²SCAN+SOC single point with band energies, 2 runs (36 atoms, 25 k-points): 41 s (bands at 16 k-points) and 54 s (bands at 31 k-points) on 16 vCPUs (Intel Xeon).", "BoltzTraP2, band interpolation and Boltzmann transport (36 atoms, 29 bands, 19 irreducible k-points): 5 s on 4 vCPUs (AMD EPYC).", "BoltzTraP2, band interpolation and search for valleys (36 atoms, 29 bands, 19 irreducible k-points): 1 s on 4 vCPUs (AMD EPYC).", "Together these used 26 vCPU-minutes."]}}